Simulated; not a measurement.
{"formula": "BaPt5Si3", "space_group": "Cmcm", "property": "Bader charges", "method": {"name": "r²SCAN, with Bader's analysis of the density", "program": "our DFT code", "known_error": "In our tests on over 100 crystals, our DFT code's and VASP's mean charges of an element differed by 0.01 e in the median, and by about 0.3 e at most, in perchlorates, where our DFT code's match a calculation with all the electrons."}, "notes": ["Sites are numbered by element in the order of the structure's list, and are given only where an element's atoms differ by 0.05 e or more.", "A Bader charge is not an oxidation state: in a salt it's usually smaller, and in an alloy it also counts how the atoms share the space.", "Our own script averages the atoms' charges, and gives any maximum of the density on a bond between two like atoms of a non-metal or metalloid to those atoms.", "Electrons between the atoms, as in an electride, count as an atom's unless the density has a maximum there.", "The values leave out spin–orbit coupling."], "structure": {"cell": {"a": 3.982, "b": 12.618, "c": 12.768}, "sites": [["Ba", "4c", 0, 0.1574, 0.25], ["Pt", "4a", 0, 0, 0], ["Pt", "8f", 0, 0.2064, 0.5732], ["Pt", "8f", 0, 0.4467, 0.1438], ["Si", "4c", 0, 0.8859, 0.25], ["Si", "8f", 0, 0.3856, 0.5357]], "relaxed_in": "r²SCAN", "starting_structure": "a calculated one from the Alexandria database"}, "values": {"mean_charges_e": {"Ba": 1.35, "Pt": -0.94, "Si": 1.12}, "charges_of_unlike_sites_e": {"Pt1": -0.82, "Pt2": -0.98, "Pt3": -0.97, "Si1": 0.85, "Si2": 1.26}, "mean_basin_volumes_Å3": {"Ba": 24.0, "Pt": 20.7, "Si": 11.0}}, "ground_state": {"method": "r²SCAN", "program": "our DFT code", "energy_above_hull_meV_per_atom": 13, "magnetic_order": "none"}, "run_times": {"this_property": ["Our DFT code, r²SCAN single point with Bader charges (18 atoms, 324 k-points): 32 s on 16 vCPUs (AMD EPYC)."]}}